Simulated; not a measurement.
{"fragment": "F2", "formula": "F2", "face": "NiAl(110)", "about": "Part of a network of reactions for the thermal atomic layer deposition of NiAl on itself. The slab was cut from the crystal at rev-vdW-DF2's lattice (a = 2.881 Å), and is 6.2 Å thick, with its lowest 50% of atoms held and Al and Ni outermost. In rev-vdW-DF2 it had the lowest surface energy of 8 endings of 5 low-index faces that aren't polar, each in its smallest cell, at chemical potentials midway between those of the film's equilibria with its two neighbouring solids. In rev-vdW-DF2's tests of this slab with Cl, CO and an adatom, a finer k-mesh than the energies' moved an energy of adsorption by up to 0.02 eV (1.2%), a wider cell (where the site was the same) by 0.01 eV (1.1%), and more held layers by 0.04 eV (2.9%), where the percentages are of those energies' mean size.", "method": "Plane-wave PAW DFT. rev-vdW-DF2 made the structures and vibrations, from starts that learned potentials proposed, and r²SCAN+rVV10, optB88-vdW and RPBE are single points on those structures. optB88-vdW is close kin to rev-vdW-DF2, so their agreement shows little, and RPBE has no dispersion, so it binds large fragments too weakly. A star marks what is adsorbed. Each fragment is alone in its cell on a clean face, where a film that grows is crowded and rough. Energies are electronic, with no zero-point energy unless they say so. The slab is Al32Ni32, with its lowest 32 atoms held, in a cell of 0.94 nm² by 22.5 Å, with a dipole correction. Its k-mesh is 2×2 shifted for structures and 3×3 for energies, which are extrapolated from a Gaussian smearing of 0.2 eV. Each energy had a search for lower electronic states. rev-vdW-DF2's also tested for a magnet, and the other methods have spin only where it found one. Free molecules and solids were relaxed in rev-vdW-DF2 too, in cells and meshes of their own, and each method has one cutoff for them and the slab. Atoms count as bonded within 1.22 times the sum of their covalent radii plus 0.1 Å, and hollows of different stacking aren't told apart. Wavenumbers are with the slab held still, so by the reduced mass the stretch of a bond to one of its atoms is too low, by up to about half where that atom is much the lighter.", "search": "The learned potential PET-MAD relaxed 40 starts, which were made by docking it at random sites. Another learned potential relaxed 48 more starts. DFT relaxed 1 of the proposed structures.", "known_errors": ["Against 9 binding energies of H, O and small molecules on Ru, Rh and Ir, derived from measurements, the mean absolute error was 0.33 eV (29% of the mean size) in rev-vdW-DF2, 0.49 (43%) in r²SCAN+rVV10, 0.33 (29%) in optB88-vdW and 0.29 (25%) in RPBE. In rev-vdW-DF2, all of them were too strong. RPBE's error is mostly that of NH₃ and two alkanes, which it binds too weakly or not at all. In rev-vdW-DF2, 7 differences between them of over 0.2 eV (0.61 on average) were 25% off, and 100% had the right sign. So rev-vdW-DF2 missed our pass mark (0.2 eV and 25%, with differences under 50% off and 85% right in sign). Trends between faces are barely tested. No measured case had a halogen, a precursor or a large ligand, or was on Mo or a compound.", "A random 75 early fragments were searched again, about three times as hard and from another seed. In rev-vdW-DF2 that found a state over 0.1 eV lower (3% of a mean formation energy) in 6 of them, by at most 0.8 eV. The larger ones among them had had about 50 to 65 starts on PET-MAD, where later ones have 112."], "first_starts_that_became_something_else_on_PET-MAD": {"2 F*": 40}, "outcome": "No minimum was found in which it stays whole. In rev-vdW-DF2 the lowest of its starts relaxed to 2 F*.", "run_times": ["a search for a fragment's poses with the learned potential PET-MAD (66 atoms): 135 s on 16 vCPUs (AMD EPYC).", "relaxations with a learned potential, and not DFT (66 atoms): 12 s on one shared H100.", "rev-vdW-DF2 relaxation of a slab, 2 runs (64 to 66 atoms): 23 to 215 s each on 16 vCPUs (AMD EPYC).", "rev-vdW-DF2 single point on a slab, with a search for lower electronic states, 2 runs (64 atoms): 11 to 148 s each on 16 vCPUs (AMD EPYC).", "r²SCAN+rVV10 single point on a slab, with a search for lower electronic states (64 atoms): 71 s on 16 vCPUs (AMD EPYC).", "optB88-vdW single point on a slab, with a search for lower electronic states (64 atoms): 18 s on 16 vCPUs (AMD EPYC).", "RPBE single point on a slab, with a search for lower electronic states (64 atoms): 17 s on 16 vCPUs (AMD EPYC)."]}